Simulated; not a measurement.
{"material": "amorphous Zn₀.₇Ti₀.₃O₁.₃ on GaN", "family": "amorphous insulators on GaN and silicon carbide", "design": {"channel": "GaN", "host": "Zn", "guest": "Ti", "share": 0.3, "nitrogen": 0}, "what": "one periodic stack of amorphous Zn₀.₇Ti₀.₃O₁.₃ and GaN(0001), with two interfaces", "formula": "Ga120Ti17Zn40H18N120O83", "method": "Quenched from the melt with the learned potential PET-MAD, and partly relaxed in r²SCAN with the channel's inner planes held. The barriers use this stack's line-up, HSE06 edges for the channel, and dielectric-dependent PBE0 edges for the vibrating glass. The channel is two mirrored halves, whose backs are capped with hydrogen and face each other across a gap.", "check_against_measurements": {"summary": "Barriers for holes were compared with 18 photoemission values from three groups, mostly of simple oxides on GaN. A change of insulator within one group's values was 0.63 eV off, against 1.03 eV for predicting no change, but among the metal oxides alone it was hardly better than predicting no change. Barriers for electrons failed the same check (1.6 eV off, no better than no change), and oxynitrides, the interface's own dipole and the other properties are unchecked.", "properties": {"barrier for holes": {"bar": "missed, with an error in a change of 0.63 eV, where 0.5 was allowed and predicting no change gives 1.03", "least_change_taken_as_resolved": "0.65 eV"}}, "failed": {"barrier for electrons": "an error in a change of 1.63 eV, against a bar of 0.50 and 1.60 for predicting no change"}}, "known_limit": "Against 12 measured cases on GaN and SiC, ten of this method's conduction edges were within about 0.8 eV, as often high as low. MgO's was about 3 eV too low, and that of an oxide of Al and Ti 1.5 eV too high. So a change in the barrier for electrons between insulators was no better than predicting none.", "caveats": ["By our own rule, a cell is partly crystallised if its cations' strongest Bragg peak is over half a perfect crystal's. Glassy ones have 0.15 to 0.4 of it, and some lie between.", "The hybrid's gaps of these glasses can miss those of real films by about 2 eV either way. Silica's is 9.9 eV against a measured 8.9 (Afanas'ev and Stesmans, 2000), and MgO's barriers on GaN are 2.3 eV for holes and 0.1 for electrons, against a measured 1.2 and 2.8 (Supardan and colleagues, 2019)."], "against_photoemission": "This very pair wasn't compared. In the check's ZnO on GaN, the barrier for holes is 0.71 eV below one group's measured value. This design may miss by another amount.", "quench_ps": 14.7, "partly_crystallised": false, "strongest_bragg_peak_of_the_cations": 0.368, "barriers_ev": {"electrons": 0.773, "holes": 0.502}, "r2scan_gap_at_one_k_point_ev": 2.139, "largest_force_left_ev_angstrom": 0.125, "structure_from_learned_potential": {"lattice_angstrom": [[9.567, 5.524, 0.0], [-9.567, 5.524, 0.0], [0.0, 0.0, 46.52]], "sites_fractional": [["Ga", 0.0004, 0.5018, 0.6046], ["Ga", 0.169, 0.8348, 0.6024], ["Ga", 0.0038, 0.0019, 0.6035], ["Ga", 0.1705, 0.335, 0.6033], ["Ga", 0.3342, 0.6705, 0.6038], ["Ga", 0.3358, 0.1701, 0.6032], ["Ga", 0.505, 0.5036, 0.6016], ["Ga", 0.6703, 0.8382, 0.6039], ["Ga", 0.5023, 0.004, 0.6009], ["Ga", 0.6697, 0.3379, 0.6023], ["Ga", 0.837, 0.6697, 0.6032], ["Ga", 0.8358, 0.1706, 0.6036], ["N", 0.1672, 0.6662, 0.5897], ["N", 0.3343, 0.003, 0.5888], ["N", 0.1689, 0.1689, 0.5893], ["N", 0.3361, 0.504, 0.5898], ["N", 0.502, 0.8346, 0.5896], ["N", 0.5019, 0.3355, 0.5888], ["N", 0.6713, 0.6723, 0.5894], ["N", 0.8367, 0.004, 0.5901], ["N", 0.6709, 0.171, 0.5888], ["N", 0.837, 0.5038, 0.5893], ["N", 0.0022, 0.8354, 0.5892], ["N", 0.0032, 0.3364, 0.5903], ["Ga", 0.1665, 0.6662, 0.5476], ["Ga", 0.3331, 0.0005, 0.5471], ["Ga", 0.1669, 0.1668, 0.5474], ["Ga", 0.3334, 0.5005, 0.5476], ["Ga", 0.5002, 0.8328, 0.5474], ["Ga", 0.5, 0.3331, 0.5471], ["Ga", 0.6677, 0.6678, 0.5474], ["Ga", 0.8338, 0.0006, 0.5478], ["Ga", 0.6677, 0.1675, 0.5471], ["Ga", 0.8343, 0.5007, 0.5474], ["Ga", 0.0002, 0.8336, 0.5474], ["Ga", 0.0004, 0.3339, 0.5479], ["N", 0.0, 0.5, 0.5335], ["N", 0.1667, 0.8333, 0.5335], ["N", 0.0, 0.0, 0.5335], ["N", 0.1667, 0.3333, 0.5335], ["N", 0.3333, 0.6667, 0.5335], ["N", 0.3333, 0.1667, 0.5335], ["N", 0.5, 0.5, 0.5335], ["N", 0.6667, 0.8333, 0.5335], ["N", 0.5, 0.0, 0.5335], ["N", 0.6667, 0.3333, 0.5335], ["N", 0.8333, 0.6667, 0.5335], ["N", 0.8333, 0.1667, 0.5335], ["Ga", 0.0, 0.5, 0.4915], ["Ga", 0.1667, 0.8333, 0.4915], ["Ga", 0.0, 0.0, 0.4915], ["Ga", 0.1667, 0.3333, 0.4915], ["Ga", 0.3333, 0.6667, 0.4915], ["Ga", 0.3333, 0.1667, 0.4915], ["Ga", 0.5, 0.5, 0.4915], ["Ga", 0.6667, 0.8333, 0.4915], ["Ga", 0.5, 0.0, 0.4915], ["Ga", 0.6667, 0.3333, 0.4915], ["Ga", 0.8333, 0.6667, 0.4915], ["Ga", 0.8333, 0.1667, 0.4915], ["N", 0.1667, 0.6667, 0.4777], ["N", 0.3333, 1.0, 0.4777], ["N", 0.1667, 0.1667, 0.4777], ["N", 0.3333, 0.5, 0.4777], ["N", 0.5, 0.8333, 0.4777], ["N", 0.5, 0.3333, 0.4777], ["N", 0.6667, 0.6667, 0.4777], ["N", 0.8333, 1.0, 0.4777], ["N", 0.6667, 0.1667, 0.4777], ["N", 0.8333, 0.5, 0.4777], ["N", 0.0, 0.8333, 0.4777], ["N", 1.0, 0.3333, 0.4777], ["Ga", 0.1667, 0.6667, 0.4356], ["Ga", 0.3333, 1.0, 0.4356], ["Ga", 0.1667, 0.1667, 0.4356], ["Ga", 0.3333, 0.5, 0.4356], ["Ga", 0.5, 0.8333, 0.4356], ["Ga", 0.5, 0.3333, 0.4356], ["Ga", 0.6667, 0.6667, 0.4356], ["Ga", 0.8333, 1.0, 0.4356], ["Ga", 0.6667, 0.1667, 0.4356], ["Ga", 0.8333, 0.5, 0.4356], ["Ga", 0.0, 0.8333, 0.4356], ["Ga", 1.0, 0.3333, 0.4356], ["N", 0.0, 0.5, 0.4219], ["N", 0.1667, 0.8333, 0.4219], ["N", 0.0, 0.0, 0.4219], ["N", 0.1667, 0.3333, 0.4219], ["N", 0.3333, 0.6667, 0.4219], ["N", 0.3333, 0.1667, 0.4219], ["N", 0.5, 0.5, 0.4219], ["N", 0.6667, 0.8333, 0.4219], ["N", 0.5, 0.0, 0.4219], ["N", 0.6667, 0.3333, 0.4219], ["N", 0.8333, 0.6667, 0.4219], ["N", 0.8333, 0.1667, 0.4219], ["Ga", 0.0, 0.5, 0.3798], ["Ga", 0.1667, 0.8333, 0.3798], ["Ga", 0.0, 0.0, 0.3798], ["Ga", 0.1667, 0.3333, 0.3798], ["Ga", 0.3333, 0.6667, 0.3798], ["Ga", 0.3333, 0.1667, 0.3798], ["Ga", 0.5, 0.5, 0.3798], ["Ga", 0.6667, 0.8333, 0.3798], ["Ga", 0.5, 0.0, 0.3798], ["Ga", 0.6667, 0.3333, 0.3798], ["Ga", 0.8333, 0.6667, 0.3798], ["Ga", 0.8333, 0.1667, 0.3798], ["N", 0.1667, 0.6667, 0.3661], ["N", 0.3333, 1.0, 0.3661], ["N", 0.1667, 0.1667, 0.3661], ["N", 0.3333, 0.5, 0.3661], ["N", 0.5, 0.8333, 0.3661], ["N", 0.5, 0.3333, 0.3661], ["N", 0.6667, 0.6667, 0.3661], ["N", 0.8333, 1.0, 0.3661], ["N", 0.6667, 0.1667, 0.3661], ["N", 0.8333, 0.5, 0.3661], ["N", 0.0, 0.8333, 0.3661], ["N", 1.0, 0.3333, 0.3661], ["H", 0.3333, 1.0, 0.3441], ["H", 0.1667, 0.1667, 0.3441], ["H", 0.3333, 0.5, 0.3441], ["H", 0.5, 0.8333, 0.3441], ["H", 0.6667, 0.6667, 0.3441], ["H", 0.6667, 0.1667, 0.3441], ["H", 0.8333, 0.5, 0.3441], ["H", 0.0, 0.8333, 0.3441], ["H", 1.0, 0.3333, 0.3441], ["Ga", 0.0007, 0.5054, 0.0], ["Ga", 0.1713, 0.8405, 0.9994], ["Ga", 0.998, 0.0048, 0.9992], ["Ga", 0.1642, 0.336, 0.9982], ["Ga", 0.3323, 0.6676, 0.9994], ["Ga", 0.3285, 0.1669, 0.0006], ["Ga", 0.5011, 0.5016, 0.9996], ["Ga", 0.6665, 0.8366, 0.9989], ["Ga", 0.5031, 0.0039, 0.0011], ["Ga", 0.6656, 0.3353, 0.0028], ["Ga", 0.8358, 0.675, 0.0009], ["Ga", 0.8335, 0.1725, 0.0021], ["N", 0.1677, 0.6713, 0.0132], ["N", 0.3357, 0.0033, 0.0142], ["N", 0.1635, 0.1703, 0.0133], ["N", 0.3325, 0.5006, 0.0126], ["N", 0.4995, 0.8341, 0.0133], ["N", 0.4965, 0.3338, 0.014], ["N", 0.6668, 0.6711, 0.0138], ["N", 0.8313, 0.0024, 0.0135], ["N", 0.6663, 0.1692, 0.0154], ["N", 0.8341, 0.5057, 0.0139], ["N", 0.0045, 0.8412, 0.0132], ["N", 0.0015, 0.3397, 0.0141], ["Ga", 0.1671, 0.6674, 0.0555], ["Ga", 0.3336, 0.0002, 0.0559], ["Ga", 0.166, 0.1674, 0.0555], ["Ga", 0.333, 0.4997, 0.0551], ["Ga", 0.5001, 0.8331, 0.0555], ["Ga", 0.4991, 0.3334, 0.056], ["Ga", 0.6665, 0.6673, 0.0557], ["Ga", 0.833, 0.9997, 0.0557], ["Ga", 0.6665, 0.1666, 0.0567], ["Ga", 0.8341, 0.5011, 0.056], ["Ga", 0.0012, 0.8348, 0.0555], ["Ga", 0.001, 0.3346, 0.0558], ["N", 0.0, 0.5, 0.0696], ["N", 0.1667, 0.8333, 0.0696], ["N", 0.0, 0.0, 0.0696], ["N", 0.1667, 0.3333, 0.0696], ["N", 0.3333, 0.6667, 0.0696], ["N", 0.3333, 0.1667, 0.0696], ["N", 0.5, 0.5, 0.0696], ["N", 0.6667, 0.8333, 0.0696], ["N", 0.5, 0.0, 0.0696], ["N", 0.6667, 0.3333, 0.0696], ["N", 0.8333, 0.6667, 0.0696], ["N", 0.8333, 0.1667, 0.0696], ["Ga", 0.0, 0.5, 0.1117], ["Ga", 0.1667, 0.8333, 0.1117], ["Ga", 0.0, 0.0, 0.1117], ["Ga", 0.1667, 0.3333, 0.1117], ["Ga", 0.3333, 0.6667, 0.1117], ["Ga", 0.3333, 0.1667, 0.1117], ["Ga", 0.5, 0.5, 0.1117], ["Ga", 0.6667, 0.8333, 0.1117], ["Ga", 0.5, 0.0, 0.1117], ["Ga", 0.6667, 0.3333, 0.1117], ["Ga", 0.8333, 0.6667, 0.1117], ["Ga", 0.8333, 0.1667, 0.1117], ["N", 0.1667, 0.6667, 0.1254], ["N", 0.3333, 1.0, 0.1254], ["N", 0.1667, 0.1667, 0.1254], ["N", 0.3333, 0.5, 0.1254], ["N", 0.5, 0.8333, 0.1254], ["N", 0.5, 0.3333, 0.1254], ["N", 0.6667, 0.6667, 0.1254], ["N", 0.8333, 1.0, 0.1254], ["N", 0.6667, 0.1667, 0.1254], ["N", 0.8333, 0.5, 0.1254], ["N", 0.0, 0.8333, 0.1254], ["N", 1.0, 0.3333, 0.1254], ["Ga", 0.1667, 0.6667, 0.1675], ["Ga", 0.3333, 1.0, 0.1675], ["Ga", 0.1667, 0.1667, 0.1675], ["Ga", 0.3333, 0.5, 0.1675], ["Ga", 0.5, 0.8333, 0.1675], ["Ga", 0.5, 0.3333, 0.1675], ["Ga", 0.6667, 0.6667, 0.1675], ["Ga", 0.8333, 1.0, 0.1675], ["Ga", 0.6667, 0.1667, 0.1675], ["Ga", 0.8333, 0.5, 0.1675], ["Ga", 0.0, 0.8333, 0.1675], ["Ga", 1.0, 0.3333, 0.1675], ["N", 0.0, 0.5, 0.1812], ["N", 0.1667, 0.8333, 0.1812], ["N", 0.0, 0.0, 0.1812], ["N", 0.1667, 0.3333, 0.1812], ["N", 0.3333, 0.6667, 0.1812], ["N", 0.3333, 0.1667, 0.1812], ["N", 0.5, 0.5, 0.1812], ["N", 0.6667, 0.8333, 0.1812], ["N", 0.5, 0.0, 0.1812], ["N", 0.6667, 0.3333, 0.1812], ["N", 0.8333, 0.6667, 0.1812], ["N", 0.8333, 0.1667, 0.1812], ["Ga", 0.0, 0.5, 0.2233], ["Ga", 0.1667, 0.8333, 0.2233], ["Ga", 0.0, 0.0, 0.2233], ["Ga", 0.1667, 0.3333, 0.2233], ["Ga", 0.3333, 0.6667, 0.2233], ["Ga", 0.3333, 0.1667, 0.2233], ["Ga", 0.5, 0.5, 0.2233], ["Ga", 0.6667, 0.8333, 0.2233], ["Ga", 0.5, 0.0, 0.2233], ["Ga", 0.6667, 0.3333, 0.2233], ["Ga", 0.8333, 0.6667, 0.2233], ["Ga", 0.8333, 0.1667, 0.2233], ["N", 0.1667, 0.6667, 0.2371], ["N", 0.3333, 1.0, 0.2371], ["N", 0.1667, 0.1667, 0.2371], ["N", 0.3333, 0.5, 0.2371], ["N", 0.5, 0.8333, 0.2371], ["N", 0.5, 0.3333, 0.2371], ["N", 0.6667, 0.6667, 0.2371], ["N", 0.8333, 1.0, 0.2371], ["N", 0.6667, 0.1667, 0.2371], ["N", 0.8333, 0.5, 0.2371], ["N", 0.0, 0.8333, 0.2371], ["N", 1.0, 0.3333, 0.2371], ["H", 0.3333, 1.0, 0.259], ["H", 0.1667, 0.1667, 0.259], ["H", 0.3333, 0.5, 0.259], ["H", 0.5, 0.8333, 0.259], ["H", 0.6667, 0.6667, 0.259], ["H", 0.6667, 0.1667, 0.259], ["H", 0.8333, 0.5, 0.259], ["H", 0.0, 0.8333, 0.259], ["H", 1.0, 0.3333, 0.259], ["Zn", 0.968, 0.6756, 0.7322], ["O", 0.885, 0.9251, 0.7845], ["O", 0.1374, 0.3305, 0.9585], ["O", 0.001, 0.1567, 0.6849], ["Zn", 0.3316, 0.1909, 0.7227], ["Zn", 0.1566, 0.6611, 0.6662], ["O", 0.014, 0.6342, 0.873], ["O", 0.2945, 0.8145, 0.795], ["Ti", 0.5057, 0.9993, 0.7196], ["O", 0.6603, 0.0879, 0.8677], ["Ti", 0.2901, 0.9631, 0.7766], ["O", 0.0006, 0.2997, 0.753], ["Zn", 0.4675, 0.2908, 0.7793], ["O", 0.466, 0.8875, 0.9082], ["O", 0.0331, 0.7077, 0.6918], ["O", 0.2933, 0.7053, 0.8499], ["Zn", 0.9596, 0.3367, 0.795], ["O", 0.052, 0.5766, 0.7529], ["O", 0.6422, 0.1609, 0.7423], ["O", 0.9847, 0.0143, 0.9589], ["Ti", 0.6631, 0.3131, 0.7194], ["Zn", 0.161, 0.5014, 0.9366], ["Ti", 0.934, 0.7497, 0.8804], ["Zn", 0.3474, 0.8446, 0.9428], ["Zn", 0.0937, 0.2481, 0.8437], ["O", 0.3119, 0.3021, 0.6911], ["O", 0.1819, 0.336, 0.6435], ["O", 0.9708, 0.3273, 0.9178], ["O", 0.8142, 0.4996, 0.9199], ["O", 0.5445, 0.8003, 0.853], ["O", 0.5207, 0.5119, 0.9601], ["O", 0.5131, 0.0112, 0.9609], ["O", 0.1722, 0.9922, 0.798], ["O", 0.5986, 0.69, 0.7494], ["O", 0.675, 0.7103, 0.8139], ["Zn", 0.3332, 0.0037, 0.6592], ["O", 0.0599, 0.3688, 0.8676], ["O", 0.1061, 0.8556, 0.7498], ["Zn", 0.4065, 0.6661, 0.7573], ["O", 0.3315, 0.6659, 0.9589], ["Zn", 0.6892, 0.8357, 0.7806], ["O", 0.4903, 0.6434, 0.9027], ["O", 0.174, 0.8313, 0.6419], ["O", 0.9802, 0.8592, 0.8491], ["O", 0.7555, 0.7435, 0.7], ["O", 0.1751, 0.0222, 0.6891], ["Ti", 0.4074, 0.7316, 0.886], ["O", 0.338, 0.1741, 0.6432], ["O", 0.561, 0.1809, 0.6923], ["Zn", 0.7057, 0.9803, 0.8402], ["Zn", 0.0468, 0.9898, 0.7632], ["Zn", 0.2964, 0.4535, 0.709], ["O", 0.4504, 0.1149, 0.7905], ["O", 0.9936, 0.497, 0.6451], ["O", 0.9968, 0.5134, 0.9594], ["O", 0.48, 0.6017, 0.696], ["O", 0.4161, 0.6468, 0.7998], ["Zn", 0.6267, 0.6606, 0.8729], ["O", 0.0539, 0.8454, 0.9124], ["O", 0.0585, 0.5149, 0.8216], ["Zn", 0.5179, 0.0894, 0.8902], ["O", 0.6575, 0.4628, 0.6909], ["Ti", 0.7252, 0.4174, 0.885], ["O", 0.1857, 0.1758, 0.7501], ["O", 0.2257, 0.6073, 0.9003], ["O", 0.8553, 0.3885, 0.7102], ["Zn", 0.675, 0.6772, 0.6603], ["O", 0.8333, 0.1798, 0.6442], ["Zn", 0.4989, 0.6597, 0.9436], ["Ti", 0.0101, 0.1716, 0.9346], ["Ti", 0.1911, 0.3206, 0.7702], ["O", 0.818, 0.3549, 0.8634], ["Ti", 0.0276, 0.4363, 0.729], ["O", 0.5145, 0.5099, 0.6416], ["O", 0.8294, 0.1886, 0.9626], ["O", 0.5042, 0.0109, 0.6403], ["Zn", 0.6722, 0.011, 0.9384], ["Zn", 0.7686, 0.487, 0.7797], ["O", 0.0138, 0.0003, 0.6432], ["Zn", 0.143, 0.0212, 0.8363], ["Zn", 0.4027, 0.3169, 0.8644], ["O", 0.5377, 0.298, 0.8845], ["O", 0.3337, 0.6732, 0.6449], ["O", 0.9153, 0.6376, 0.8029], ["O", 0.3607, 0.8904, 0.6903], ["Zn", 0.6023, 0.7987, 0.7133], ["O", 0.8409, 0.0681, 0.9128], ["O", 0.6049, 0.9483, 0.8025], ["Zn", 0.6362, 0.1338, 0.7854], ["Zn", 0.4955, 0.1724, 0.9463], ["Ti", 0.1131, 0.5515, 0.862], ["O", 0.5221, 0.3415, 0.7384], ["O", 0.3519, 0.0572, 0.9123], ["Zn", 0.0971, 0.6582, 0.7922], ["Ti", 0.8456, 0.1992, 0.8803], ["Zn", 0.8284, 0.8446, 0.9372], ["O", 0.1366, 0.4779, 0.694], ["O", 0.6404, 0.9664, 0.693], ["Ti", 0.6477, 0.5855, 0.7199], ["O", 0.6641, 0.8405, 0.9581], ["O", 0.1822, 0.8472, 0.9588], ["Ti", 0.1946, 0.0237, 0.9302], ["Ti", 0.5193, 0.5374, 0.8125], ["O", 0.7565, 0.5727, 0.8649], ["O", 0.8435, 0.6925, 0.9611], ["Zn", 0.4935, 0.8503, 0.6617], ["O", 0.472, 0.5028, 0.8499], ["Zn", 0.0149, 0.3365, 0.6634], ["O", 0.8915, 0.1118, 0.8524], ["O", 0.0859, 0.2712, 0.8029], ["Zn", 0.8588, 0.4808, 0.8304], ["O", 0.6716, 0.344, 0.6419], ["O", 0.6957, 0.2232, 0.9148], ["O", 0.6085, 0.439, 0.804], ["O", 0.6718, 0.8441, 0.6444], ["O", 0.2255, 0.1924, 0.853], ["Zn", 0.8316, 0.5076, 0.6646], ["Zn", 0.0127, 0.8322, 0.662], ["O", 0.3141, 0.1433, 0.9612], ["Zn", 0.3542, 0.5142, 0.6576], ["O", 0.8394, 0.673, 0.6434], ["Ti", 0.8356, 0.3361, 0.9396], ["Zn", 0.6635, 0.1751, 0.658], ["O", 0.6652, 0.333, 0.9629], ["Zn", 0.6834, 0.5132, 0.9469], ["Zn", 0.8182, 0.0165, 0.6674], ["O", 0.4768, 0.853, 0.7416], ["O", 0.2544, 0.4881, 0.747], ["Zn", 0.0024, 0.6868, 0.9417], ["Zn", 0.1974, 0.882, 0.7116], ["Zn", 0.5017, 0.3415, 0.6625], ["Ti", 0.1507, 0.1553, 0.67], ["O", 0.7746, 0.5604, 0.7421], ["O", 0.7834, 0.3244, 0.7957], ["O", 0.1362, 0.143, 0.9151], ["O", 0.7902, 0.7653, 0.8991], ["O", 0.3616, 0.0331, 0.7368], ["Ti", 0.4279, 0.7866, 0.8196], ["O", 0.3634, 0.3893, 0.788], ["Zn", 0.8793, 0.7866, 0.811]]}, "structure_after_r2scan": {"lattice_angstrom": [[9.567, 5.524, 0.0], [-9.567, 5.524, 0.0], [0.0, 0.0, 46.52]], "sites_fractional": [["Ga", 0.9998, 0.4971, 0.6047], ["Ga", 0.1669, 0.8303, 0.602], ["Ga", 0.0035, 0.9989, 0.6026], ["Ga", 0.1696, 0.33, 0.6039], ["Ga", 0.3327, 0.6655, 0.6034], ["Ga", 0.3347, 0.1653, 0.6035], ["Ga", 0.5036, 0.4988, 0.6019], ["Ga", 0.6696, 0.8343, 0.6037], ["Ga", 0.5006, 0.9994, 0.6008], ["Ga", 0.6692, 0.3349, 0.6028], ["Ga", 0.8361, 0.6661, 0.6031], ["Ga", 0.8343, 0.166, 0.604], ["N", 0.1661, 0.662, 0.5894], ["N", 0.333, 0.999, 0.5887], ["N", 0.1695, 0.1662, 0.5891], ["N", 0.3347, 0.4992, 0.5899], ["N", 0.501, 0.8306, 0.5895], ["N", 0.5011, 0.3313, 0.589], ["N", 0.6698, 0.6679, 0.5895], ["N", 0.8355, 0.0006, 0.59], ["N", 0.6698, 0.1677, 0.5891], ["N", 0.8365, 0.5002, 0.5894], ["N", 0.0007, 0.8315, 0.5888], ["N", 0.0023, 0.3316, 0.5905], ["Ga", 0.1663, 0.6656, 0.5475], ["Ga", 0.333, 0.0002, 0.5471], ["Ga", 0.1673, 0.1669, 0.5474], ["Ga", 0.3331, 0.4998, 0.5477], ["Ga", 0.5001, 0.8324, 0.5474], ["Ga", 0.5, 0.3326, 0.5473], ["Ga", 0.6675, 0.6673, 0.5475], ["Ga", 0.8336, 0.0004, 0.5477], ["Ga", 0.6677, 0.1674, 0.5473], ["Ga", 0.8342, 0.5003, 0.5476], ["Ga", 0.9999, 0.833, 0.5472], ["Ga", 0.0004, 0.3333, 0.5481], ["N", 0.0, 0.5, 0.5335], ["N", 0.1667, 0.8333, 0.5335], ["N", 0.0, 0.0, 0.5335], ["N", 0.1667, 0.3333, 0.5335], ["N", 0.3333, 0.6667, 0.5335], ["N", 0.3333, 0.1667, 0.5335], ["N", 0.5, 0.5, 0.5335], ["N", 0.6667, 0.8333, 0.5335], ["N", 0.5, 0.0, 0.5335], ["N", 0.6667, 0.3333, 0.5335], ["N", 0.8333, 0.6667, 0.5335], ["N", 0.8333, 0.1667, 0.5335], ["Ga", 0.0, 0.5, 0.4915], ["Ga", 0.1667, 0.8333, 0.4915], ["Ga", 0.0, 0.0, 0.4915], ["Ga", 0.1667, 0.3333, 0.4915], ["Ga", 0.3333, 0.6667, 0.4915], ["Ga", 0.3333, 0.1667, 0.4915], ["Ga", 0.5, 0.5, 0.4915], ["Ga", 0.6667, 0.8333, 0.4915], ["Ga", 0.5, 0.0, 0.4915], ["Ga", 0.6667, 0.3333, 0.4915], ["Ga", 0.8333, 0.6667, 0.4915], ["Ga", 0.8333, 0.1667, 0.4915], ["N", 0.1667, 0.6667, 0.4777], ["N", 0.3333, 1.0, 0.4777], ["N", 0.1667, 0.1667, 0.4777], ["N", 0.3333, 0.5, 0.4777], ["N", 0.5, 0.8333, 0.4777], ["N", 0.5, 0.3333, 0.4777], ["N", 0.6667, 0.6667, 0.4777], ["N", 0.8333, 1.0, 0.4777], ["N", 0.6667, 0.1667, 0.4777], ["N", 0.8333, 0.5, 0.4777], ["N", 0.0, 0.8333, 0.4777], ["N", 1.0, 0.3333, 0.4777], ["Ga", 0.1667, 0.6667, 0.4356], ["Ga", 0.3333, 1.0, 0.4356], ["Ga", 0.1667, 0.1667, 0.4356], ["Ga", 0.3333, 0.5, 0.4356], ["Ga", 0.5, 0.8333, 0.4356], ["Ga", 0.5, 0.3333, 0.4356], ["Ga", 0.6667, 0.6667, 0.4356], ["Ga", 0.8333, 1.0, 0.4356], ["Ga", 0.6667, 0.1667, 0.4356], ["Ga", 0.8333, 0.5, 0.4356], ["Ga", 0.0, 0.8333, 0.4356], ["Ga", 1.0, 0.3333, 0.4356], ["N", 0.0, 0.5, 0.4219], ["N", 0.1667, 0.8333, 0.4219], ["N", 0.0, 0.0, 0.4219], ["N", 0.1667, 0.3333, 0.4219], ["N", 0.3333, 0.6667, 0.4219], ["N", 0.3333, 0.1667, 0.4219], ["N", 0.5, 0.5, 0.4219], ["N", 0.6667, 0.8333, 0.4219], ["N", 0.5, 0.0, 0.4219], ["N", 0.6667, 0.3333, 0.4219], ["N", 0.8333, 0.6667, 0.4219], ["N", 0.8333, 0.1667, 0.4219], ["Ga", 0.0, 0.5, 0.3798], ["Ga", 0.1667, 0.8333, 0.3798], ["Ga", 0.0, 0.0, 0.3798], ["Ga", 0.1667, 0.3333, 0.3798], ["Ga", 0.3333, 0.6667, 0.3798], ["Ga", 0.3333, 0.1667, 0.3798], ["Ga", 0.5, 0.5, 0.3798], ["Ga", 0.6667, 0.8333, 0.3798], ["Ga", 0.5, 0.0, 0.3798], ["Ga", 0.6667, 0.3333, 0.3798], ["Ga", 0.8333, 0.6667, 0.3798], ["Ga", 0.8333, 0.1667, 0.3798], ["N", 0.1667, 0.6667, 0.3661], ["N", 0.3333, 1.0, 0.3661], ["N", 0.1667, 0.1667, 0.3661], ["N", 0.3333, 0.5, 0.3661], ["N", 0.5, 0.8333, 0.3661], ["N", 0.5, 0.3333, 0.3661], ["N", 0.6667, 0.6667, 0.3661], ["N", 0.8333, 1.0, 0.3661], ["N", 0.6667, 0.1667, 0.3661], ["N", 0.8333, 0.5, 0.3661], ["N", 0.0, 0.8333, 0.3661], ["N", 1.0, 0.3333, 0.3661], ["H", 0.3333, 1.0, 0.3441], ["H", 0.1667, 0.1667, 0.3441], ["H", 0.3333, 0.5, 0.3441], ["H", 0.5, 0.8333, 0.3441], ["H", 0.6667, 0.6667, 0.3441], ["H", 0.6667, 0.1667, 0.3441], ["H", 0.8333, 0.5, 0.3441], ["H", 0.0, 0.8333, 0.3441], ["H", 1.0, 0.3333, 0.3441], ["Ga", 0.9983, 0.5015, 0.9998], ["Ga", 0.1696, 0.8372, 0.9995], ["Ga", 0.9962, 0.0008, 0.9993], ["Ga", 0.1626, 0.3323, 0.9984], ["Ga", 0.3302, 0.6642, 0.9993], ["Ga", 0.3266, 0.1633, 0.0003], ["Ga", 0.4998, 0.4981, 0.9996], ["Ga", 0.6648, 0.8331, 0.9988], ["Ga", 0.5008, 0.0001, 0.0009], ["Ga", 0.6631, 0.3309, 0.0024], ["Ga", 0.8336, 0.6708, 0.0007], ["Ga", 0.8322, 0.1691, 0.0024], ["N", 0.1656, 0.6679, 0.0132], ["N", 0.3341, 0.0004, 0.0142], ["N", 0.1618, 0.1668, 0.0133], ["N", 0.3312, 0.4976, 0.0126], ["N", 0.4978, 0.8307, 0.0133], ["N", 0.4946, 0.3303, 0.014], ["N", 0.6655, 0.6681, 0.0138], ["N", 0.8301, 0.9991, 0.0137], ["N", 0.6645, 0.1657, 0.0153], ["N", 0.8318, 0.5016, 0.0138], ["N", 0.0025, 0.8375, 0.0133], ["N", 0.0004, 0.337, 0.0141], ["Ga", 0.1667, 0.667, 0.0554], ["Ga", 0.3335, 0.0, 0.0559], ["Ga", 0.1658, 0.167, 0.0554], ["Ga", 0.3328, 0.4994, 0.0551], ["Ga", 0.4999, 0.8328, 0.0554], ["Ga", 0.4988, 0.333, 0.0558], ["Ga", 0.6664, 0.6671, 0.0556], ["Ga", 0.8327, 0.9992, 0.0557], ["Ga", 0.6661, 0.1662, 0.0566], ["Ga", 0.8337, 0.5006, 0.0558], ["Ga", 0.0008, 0.8343, 0.0555], ["Ga", 0.0009, 0.3345, 0.0558], ["N", 0.0, 0.5, 0.0696], ["N", 0.1667, 0.8333, 0.0696], ["N", 0.0, 0.0, 0.0696], ["N", 0.1667, 0.3333, 0.0696], ["N", 0.3333, 0.6667, 0.0696], ["N", 0.3333, 0.1667, 0.0696], ["N", 0.5, 0.5, 0.0696], ["N", 0.6667, 0.8333, 0.0696], ["N", 0.5, 0.0, 0.0696], ["N", 0.6667, 0.3333, 0.0696], ["N", 0.8333, 0.6667, 0.0696], ["N", 0.8333, 0.1667, 0.0696], ["Ga", 0.0, 0.5, 0.1117], ["Ga", 0.1667, 0.8333, 0.1117], ["Ga", 0.0, 0.0, 0.1117], ["Ga", 0.1667, 0.3333, 0.1117], ["Ga", 0.3333, 0.6667, 0.1117], ["Ga", 0.3333, 0.1667, 0.1117], ["Ga", 0.5, 0.5, 0.1117], ["Ga", 0.6667, 0.8333, 0.1117], ["Ga", 0.5, 0.0, 0.1117], ["Ga", 0.6667, 0.3333, 0.1117], ["Ga", 0.8333, 0.6667, 0.1117], ["Ga", 0.8333, 0.1667, 0.1117], ["N", 0.1667, 0.6667, 0.1254], ["N", 0.3333, 1.0, 0.1254], ["N", 0.1667, 0.1667, 0.1254], ["N", 0.3333, 0.5, 0.1254], ["N", 0.5, 0.8333, 0.1254], ["N", 0.5, 0.3333, 0.1254], ["N", 0.6667, 0.6667, 0.1254], ["N", 0.8333, 1.0, 0.1254], ["N", 0.6667, 0.1667, 0.1254], ["N", 0.8333, 0.5, 0.1254], ["N", 0.0, 0.8333, 0.1254], ["N", 1.0, 0.3333, 0.1254], ["Ga", 0.1667, 0.6667, 0.1675], ["Ga", 0.3333, 1.0, 0.1675], ["Ga", 0.1667, 0.1667, 0.1675], ["Ga", 0.3333, 0.5, 0.1675], ["Ga", 0.5, 0.8333, 0.1675], ["Ga", 0.5, 0.3333, 0.1675], ["Ga", 0.6667, 0.6667, 0.1675], ["Ga", 0.8333, 1.0, 0.1675], ["Ga", 0.6667, 0.1667, 0.1675], ["Ga", 0.8333, 0.5, 0.1675], ["Ga", 0.0, 0.8333, 0.1675], ["Ga", 1.0, 0.3333, 0.1675], ["N", 0.0, 0.5, 0.1812], ["N", 0.1667, 0.8333, 0.1812], ["N", 0.0, 0.0, 0.1812], ["N", 0.1667, 0.3333, 0.1812], ["N", 0.3333, 0.6667, 0.1812], ["N", 0.3333, 0.1667, 0.1812], ["N", 0.5, 0.5, 0.1812], ["N", 0.6667, 0.8333, 0.1812], ["N", 0.5, 0.0, 0.1812], ["N", 0.6667, 0.3333, 0.1812], ["N", 0.8333, 0.6667, 0.1812], ["N", 0.8333, 0.1667, 0.1812], ["Ga", 0.0, 0.5, 0.2233], ["Ga", 0.1667, 0.8333, 0.2233], ["Ga", 0.0, 0.0, 0.2233], ["Ga", 0.1667, 0.3333, 0.2233], ["Ga", 0.3333, 0.6667, 0.2233], ["Ga", 0.3333, 0.1667, 0.2233], ["Ga", 0.5, 0.5, 0.2233], ["Ga", 0.6667, 0.8333, 0.2233], ["Ga", 0.5, 0.0, 0.2233], ["Ga", 0.6667, 0.3333, 0.2233], ["Ga", 0.8333, 0.6667, 0.2233], ["Ga", 0.8333, 0.1667, 0.2233], ["N", 0.1667, 0.6667, 0.2371], ["N", 0.3333, 1.0, 0.2371], ["N", 0.1667, 0.1667, 0.2371], ["N", 0.3333, 0.5, 0.2371], ["N", 0.5, 0.8333, 0.2371], ["N", 0.5, 0.3333, 0.2371], ["N", 0.6667, 0.6667, 0.2371], ["N", 0.8333, 1.0, 0.2371], ["N", 0.6667, 0.1667, 0.2371], ["N", 0.8333, 0.5, 0.2371], ["N", 0.0, 0.8333, 0.2371], ["N", 1.0, 0.3333, 0.2371], ["H", 0.3333, 1.0, 0.259], ["H", 0.1667, 0.1667, 0.259], ["H", 0.3333, 0.5, 0.259], ["H", 0.5, 0.8333, 0.259], ["H", 0.6667, 0.6667, 0.259], ["H", 0.6667, 0.1667, 0.259], ["H", 0.8333, 0.5, 0.259], ["H", 0.0, 0.8333, 0.259], ["H", 1.0, 0.3333, 0.259], ["Zn", 0.9663, 0.6406, 0.7318], ["O", 0.8754, 0.8886, 0.7848], ["O", 0.1342, 0.3213, 0.9588], ["O", 0.9908, 0.1351, 0.6849], ["Zn", 0.3313, 0.171, 0.7253], ["Zn", 0.1569, 0.6569, 0.665], ["O", 0.0035, 0.6114, 0.8734], ["O", 0.2839, 0.7775, 0.7947], ["Ti", 0.4915, 0.9678, 0.7196], ["O", 0.6529, 0.0668, 0.8675], ["Ti", 0.2792, 0.9264, 0.7764], ["O", 0.9903, 0.2602, 0.7538], ["Zn", 0.459, 0.2523, 0.7826], ["O", 0.4456, 0.8672, 0.9065], ["O", 0.0149, 0.6747, 0.6905], ["O", 0.2797, 0.6739, 0.8497], ["Zn", 0.9497, 0.3004, 0.7946], ["O", 0.0435, 0.5411, 0.7538], ["O", 0.6299, 0.1211, 0.7417], ["O", 0.9815, 0.0044, 0.9591], ["Ti", 0.6517, 0.2792, 0.72], ["Zn", 0.1559, 0.489, 0.937], ["Ti", 0.9243, 0.726, 0.8809], ["Zn", 0.3423, 0.8361, 0.9424], ["Zn", 0.085, 0.2191, 0.845], ["O", 0.305, 0.2703, 0.6929], ["O", 0.1802, 0.3255, 0.6441], ["O", 0.9639, 0.3141, 0.9182], ["O", 0.8033, 0.4791, 0.9194], ["O", 0.5325, 0.7723, 0.8532], ["O", 0.5184, 0.5055, 0.9602], ["O", 0.5076, 0.0015, 0.9608], ["O", 0.1628, 0.9537, 0.7984], ["O", 0.5837, 0.6618, 0.749], ["O", 0.6612, 0.6745, 0.8135], ["Zn", 0.3293, 0.992, 0.6594], ["O", 0.0464, 0.3374, 0.8684], ["O", 0.0995, 0.8226, 0.7496], ["Zn", 0.3907, 0.6329, 0.7583], ["O", 0.326, 0.6578, 0.959], ["Zn", 0.68, 0.802, 0.7805], ["O", 0.4802, 0.6264, 0.9033], ["O", 0.1688, 0.8216, 0.6413], ["O", 0.9651, 0.8302, 0.8491], ["O", 0.7439, 0.7229, 0.6994], ["O", 0.1527, 0.9886, 0.6876], ["Ti", 0.3931, 0.7087, 0.8858], ["O", 0.338, 0.1638, 0.6435], ["O", 0.5493, 0.1524, 0.6922], ["Zn", 0.6929, 0.9519, 0.8407], ["Zn", 0.0372, 0.9537, 0.7638], ["Zn", 0.2841, 0.4207, 0.7096], ["O", 0.4402, 0.0748, 0.7911], ["O", 0.9949, 0.4877, 0.6449], ["O", 0.9918, 0.5046, 0.9593], ["O", 0.4622, 0.5742, 0.6957], ["O", 0.4018, 0.6085, 0.8005], ["Zn", 0.6137, 0.6347, 0.874], ["O", 0.0471, 0.8317, 0.9126], ["O", 0.0472, 0.4796, 0.8221], ["Zn", 0.51, 0.0696, 0.89], ["O", 0.6498, 0.4376, 0.693], ["Ti", 0.7171, 0.3987, 0.8842], ["O", 0.1762, 0.1407, 0.7512], ["O", 0.212, 0.5811, 0.8999], ["O", 0.8435, 0.3582, 0.7131], ["Zn", 0.6711, 0.668, 0.6597], ["O", 0.8281, 0.1696, 0.6447], ["Zn", 0.4941, 0.6521, 0.9438], ["Ti", 0.0078, 0.1612, 0.935], ["Ti", 0.1829, 0.2859, 0.7713], ["O", 0.8123, 0.3343, 0.8638], ["Ti", 0.0163, 0.3987, 0.7303], ["O", 0.5114, 0.4998, 0.6418], ["O", 0.8279, 0.1798, 0.9631], ["O", 0.5012, 0.0009, 0.6403], ["Zn", 0.6729, 0.0087, 0.9396], ["Zn", 0.7532, 0.4578, 0.7791], ["O", 0.0181, 0.996, 0.6416], ["Zn", 0.1302, 0.989, 0.836], ["Zn", 0.3909, 0.2868, 0.8649], ["O", 0.5316, 0.2707, 0.8835], ["O", 0.3297, 0.6627, 0.6443], ["O", 0.9029, 0.6005, 0.8033], ["O", 0.3442, 0.8647, 0.689], ["Zn", 0.5764, 0.7642, 0.7131], ["O", 0.8382, 0.0529, 0.9134], ["O", 0.5941, 0.9123, 0.8023], ["Zn", 0.6265, 0.097, 0.7849], ["Zn", 0.4884, 0.1623, 0.9455], ["Ti", 0.0985, 0.5219, 0.8625], ["O", 0.5237, 0.31, 0.7418], ["O", 0.3447, 0.0439, 0.9127], ["Zn", 0.0861, 0.6238, 0.7931], ["Ti", 0.8373, 0.1741, 0.8801], ["Zn", 0.8226, 0.8349, 0.9365], ["O", 0.124, 0.4439, 0.6959], ["O", 0.6253, 0.9373, 0.6936], ["Ti", 0.6485, 0.5684, 0.7205], ["O", 0.6607, 0.834, 0.9581], ["O", 0.178, 0.8399, 0.9592], ["Ti", 0.188, 0.0111, 0.9304], ["Ti", 0.5079, 0.5018, 0.8135], ["O", 0.743, 0.5525, 0.8654], ["O", 0.8394, 0.6824, 0.9609], ["Zn", 0.4882, 0.8381, 0.6608], ["O", 0.4587, 0.4731, 0.851], ["Zn", 0.0105, 0.3232, 0.6634], ["O", 0.8803, 0.0826, 0.8529], ["O", 0.0779, 0.2385, 0.8041], ["Zn", 0.8433, 0.4357, 0.8283], ["O", 0.6727, 0.3407, 0.6425], ["O", 0.6878, 0.1969, 0.9161], ["O", 0.6011, 0.4038, 0.8065], ["O", 0.6695, 0.8357, 0.6441], ["O", 0.2144, 0.1587, 0.8535], ["Zn", 0.8365, 0.5058, 0.6657], ["Zn", 0.0082, 0.8223, 0.662], ["O", 0.3079, 0.134, 0.9613], ["Zn", 0.3497, 0.5047, 0.6583], ["O", 0.837, 0.6667, 0.6433], ["Ti", 0.8302, 0.3245, 0.939], ["Zn", 0.6582, 0.1688, 0.6575], ["O", 0.6581, 0.3226, 0.9627], ["Zn", 0.6795, 0.5043, 0.9463], ["Zn", 0.8044, 0.0043, 0.6691], ["O", 0.4494, 0.8154, 0.7408], ["O", 0.2438, 0.451, 0.7483], ["Zn", 1.0, 0.6788, 0.9422], ["Zn", 0.1859, 0.8603, 0.7113], ["Zn", 0.4975, 0.3313, 0.6634], ["Ti", 0.1409, 0.1343, 0.6704], ["O", 0.7743, 0.5536, 0.7436], ["O", 0.7732, 0.2905, 0.7942], ["O", 0.132, 0.1324, 0.9153], ["O", 0.7794, 0.7405, 0.9002], ["O", 0.3505, 0.0062, 0.7365], ["Ti", 0.4159, 0.7519, 0.8195], ["O", 0.356, 0.3522, 0.789], ["Zn", 0.8654, 0.7481, 0.8116]]}, "definitions": "The barrier for holes is the channel's valence edge less the insulator's, and that for electrons is the insulator's conduction edge less the channel's. By our own rule, the glass's valence edge passes over one filled level for every 20 anions, which in oxides usually puts it 0.2 to 0.7 eV under the highest, and with nitrogen can put it further. Its conduction edge passes over up to as many empty levels that are spread over fewer than ten atoms.", "run_times": ["r²SCAN and HSE06 on the channel's crystal (4 atoms): 11 s on 16 vCPUs (Intel Xeon).", "melt, quench and vibrations of the glass with PET-MAD, 6 runs (124 atoms): 2,600 to 3,142 s each on 4 vCPUs (AMD EPYC).", "r²SCAN relaxation of the glass in the DFT code, 6 runs (124 atoms): 195 to 1,601 s each on 16 vCPUs (AMD EPYC, Intel Xeon).", "levels of the glass in the DFT code, once with HSE06 and twice with dielectric-dependent PBE0, 6 runs (124 atoms): 443 to 730 s each on 16 vCPUs (AMD EPYC, Intel Xeon).", "melt and quench of the insulator on the channel with PET-MAD, 10 runs (308 atoms): 1,702 to 4,162 s each on 16 vCPUs (AMD EPYC).", "r²SCAN relaxation of the stack in the DFT code, 10 runs (398 atoms): 483 to 1,217 s each on 16 vCPUs (AMD EPYC, Intel Xeon)."]}